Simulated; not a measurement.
{"formula": "Al4B6O15", "space_group": "R3", "property": "point defect", "of": {"defect": "O vacancy", "site": ["O", "9b", 0.0702, 0.6844, 0.2594]}, "method": {"name": "HSE06 supercell at one k-point, with the atoms held where r²SCAN left them after a search in PBEsol, and corrected for its size", "program": "VASP 6.6.1, with our DFT code for the band gap and the permittivities, and pydefect 0.10.1 for the correction", "known_error": "Seven anion vacancies' levels were 0.5 eV from measured ones on average."}, "notes": ["A charge more negative than −2 would be unusual for this defect, and isn't counted.", "Only the nearest neighbours are listed, so longer bonds may be left out.", "The remaining notes are on the crystal's structure and ground state.", "The gap in r²SCAN is typically 20 to 30% too narrow, by our tests."], "caution": "Some of these results are doubtful; see the notes after them.", "structure": {"cell": {"a": 11.44, "c": 6.48}, "sites": [["Al", "3a", 0, 0, 0], ["Al", "9b", 0.0243, 0.7675, 0.0578], ["B", "9b", 0.185, 0.0422, 0.3136], ["B", "9b", 0.1968, 0.1356, 0.6579], ["O", "9b", 0.0578, 0.155, 0.1805], ["O", "9b", 0.0702, 0.6844, 0.2594], ["O", "9b", 0.1549, 0.1176, 0.8594], ["O", "9b", 0.1622, 0.0274, 0.5254], ["O", "9b", 0.1748, 0.7979, 0.8999]], "relaxed_in": "r²SCAN", "starting_structure": "a calculated one from the Materials Project"}, "values": {"host_band_gap_eV": 7.76, "stable_charges": [2, 0, -2], "further_charges_may_be_stable": true, "transition_levels": [{"charges": "+2/0", "above_valence_band_eV": 3.38, "below_conduction_band_eV": 4.38}, {"charges": "0/-2", "above_valence_band_eV": 7.0, "below_conduction_band_eV": 0.77}]}, "ground_state": {"method": "r²SCAN", "program": "our DFT code", "energy_above_hull_meV_per_atom": 0, "magnetic_order": "none"}, "notes_on_the_results": {"notes": ["Charges from +2 to −4 were calculated, in a supercell of 100 atoms whose images lie 10.9 Å apart. There, at one mean-value k-point, away from Γ, VASP relaxed 17 defect structures with PBEsol, and then, with r²SCAN, the best at each charge that the defect held. A relaxation stops, often at its first step in the second functional, once it is predicted to gain under 4 meV more in the first or 8 meV in the second, and that gain is counted. One that runs out of steps may have up to 50 meV left. The size correction (after Kumagai and Oba) uses a static permittivity of 5.2 to 6.0 by axis. Of three sites it is on the one that is lowest at a charge of +2, by 0.31 and 1.08 eV in PBEsol. Its other charges were started only there, and on another site its levels may differ. Of the five sites that O has, only three were calculated.", "VASP then ran HSE06 on seven of the defect's structures and on the perfect cell, with the atoms held. Those are the states that were stable in r²SCAN or might become so, and the hybrid hasn't tested any other charge. The valence-band top is the perfect cell's highest level, moved by r²SCAN's step from its k-point to the true top, and the gap of 7.8 eV is HSE06's by our DFT code.", "The study in r²SCAN has these doubts. At a charge of −4, but for the move of the conduction-band bottom to HSE06's, electrons are bound hardly more deeply than in the perfect crystal, if at all, and may lie on the host. So that charge isn't counted. Whether a charge more negative than −2 is stable isn't known, since that turns on an energy that this method can't give. The hybrid ran only on its structures, so a level beside a charge of −4 isn't settled here either.", "As the Fermi level rises through the gap, the defect's charge seems to go from +2 to 0, then −2, then −4. (+2/0) lies 3.38 eV above the valence-band top and 4.38 eV below the conduction-band bottom. It takes more than one electron at once, but there the charge +1 lies 0.08 eV higher, so near that a negative U isn't shown. (0/−2) lies 7.00 eV above the valence-band top and 0.77 eV below the conduction-band bottom. It takes more than one electron at once (negative U), and there the charge −1 lies 0.12 eV higher. (−2/−4) isn't settled, and came out 7.75 eV above the valence-band top and 0.01 eV below the conduction-band bottom. It takes more than one electron at once (negative U), and there the charge −3 lies 0.14 eV higher.", "Counting from the valence-band top, the study from r²SCAN's energies, in the same gap, has (+2/+1) at 3.33 eV; (+1/0) at 3.41 eV; (0/−2) at 6.98 eV; (−2/−4) at 7.72 eV. Not all of that study's levels are settled.", "At a charge of +2, one B atom nearby moves 1.0 Å away from the site, and then has 3 O at 1.33 to 1.55 Å. At a charge of 0, its nearest B (at first 1.35 Å away) moves about 0.2 Å inwards. At a charge of −2, one B atom nearby moves 1.0 Å, and then has 2 O at 1.49 to 1.56 Å, while one other B atom moves 0.7 Å towards the site. At a charge of −4, its nearest B (at first 1.35 Å away) moves about 0.25 Å inwards.", "That near the conduction-band bottom, and at so high a charge, (−2/−4) may not lie in the gap at all, given the error of the correction for the cell's size. At a charge of −4 the defect has more electrons than its kind usually holds. The extra electrons may be trapped on the host's atoms beside it, and no run shows whether they would be lower if trapped far away.", "In the study in r²SCAN, the last electron at a charge of −2 is bound hardly more deeply, if at all, than one that traps itself in the perfect crystal, which gains 1.02 eV with its self-interaction avoided. So it may belong or pass to the host, and that charge may not be stable. HSE06 often makes so wide a gap too narrow, by a few tenths of an eV or, in the widest, by over 2 eV, so levels may lie further from one edge or both than is given, and one just inside the true gap may be missed."]}, "run_times": {"this_property": ["Our DFT code, r²SCAN single point (25 atoms, 54 k-points): 15 s on 4 vCPUs (AMD EPYC).", "Our DFT code, HSE06 single point (25 atoms, 3×3×3 k-mesh): 25 s on 16 vCPUs (AMD EPYC).", "Our DFT code, r²SCAN single point with band energies (25 atoms, 80 k-points, bands at 4 k-points): 16 s on 4 vCPUs (AMD EPYC).", "Our DFT code, r²SCAN DFPT Γ-point phonons, permittivity and Born charges with their ground state (25 atoms, 54 k-points, further k-points of its own for the field's response): 46 s on 16 vCPUs (AMD EPYC).", "pydefect, finite-size charge corrections, 26 runs: 2 to 3 s each on 4 vCPUs, summing to 69 s.", "Its runs, timed or not, include those on the perfect crystal, and the semilocal search for the defect's structures."]}}